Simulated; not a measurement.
{"formula": "YAlF6", "space_group": "Fm-3m", "property": "point defect", "of": {"defect": "Y vacancy"}, "method": {"name": "r²SCAN supercell at one k-point, searched from several starting structures in PBEsol, corrected for its size, and set against HSE06's band edges", "program": "VASP 6.6.1, with our DFT code for the band edges and the permittivity, and pydefect 0.10.1 for the correction"}, "notes": ["Each charge's spin was chosen at a k-point that splits degenerate levels, and in PBEsol unless another came close there, so a higher one may be the true one. Only the nearest neighbours are listed, so longer bonds may be left out.", "The remaining notes are on the crystal's structure and ground state.", "The gap of a halide in r²SCAN is typically 25 to 35% too narrow, by our tests."], "caution": "Some of these results are doubtful; see the notes after them.", "structure": {"cell": {"a": 7.949}, "sites": [["Y", "4a", 0, 0, 0], ["Al", "4b", 0.5, 0.5, 0.5], ["F", "24e", 0.273, 0, 0]], "relaxed_in": "r²SCAN", "starting_structure": "a calculated one from the Alexandria database"}, "values": {"stable_charges": null, "transition_levels": null, "formation_energy_with_fermi_level_at_valence_band_top_eV": null, "formation_energy_with_fermi_level_in_mid_gap_eV": null}, "ground_state": {"method": "r²SCAN", "program": "our DFT code", "energy_above_hull_meV_per_atom": 43, "magnetic_order": "none"}, "notes_on_the_results": {"notes": ["Charges from +3 to −3 were calculated, in a supercell of 48 atoms whose images lie 9.7 Å apart. There, at one mean-value k-point, away from Γ, VASP relaxed 41 defect structures with PBEsol, and then, with r²SCAN, the best at each charge that the defect held. A relaxation stops, often at its first step in the second functional, once it is predicted to gain under 4 meV more in the first or 8 meV in the second, and that gain is counted. One that runs out of steps may have up to 50 meV left. The size correction (after Kumagai and Oba) uses a static permittivity of 5.1.", "The band edges are HSE06's, by our DFT code, 9.6 eV apart. Aligned by the mean electrostatic potential, HSE06's valence-band top lies 1.11 eV below r²SCAN's, and its conduction-band bottom 0.27 eV above r²SCAN's, whose gap is 8.18 eV with the supercell's settings. Unless it is said below, a deep level stays put while those edges move, so its depth changes by that edge's shift.", "The defect's levels aren't settled, since at a charge of +2 and +1 a run didn't finish or didn't settle.", "The study goes on without counting those runs of the defect, so none of the numbers below is settled. As the Fermi level rises through the gap, the defect's charge goes from +2 to 0, then −1, then −2, then −3. (+2/0) lies 1.62 eV above the valence-band top and 7.94 eV below the conduction-band bottom. It takes more than one electron at once (negative U), and there the charge +1 lies 0.23 eV higher. (0/−1) lies 2.50 eV above the valence-band top and 7.06 eV below the conduction-band bottom. (−1/−2) lies 3.43 eV above the valence-band top and 6.13 eV below the conduction-band bottom. (−2/−3) lies 4.56 eV above the valence-band top and 5.00 eV below the conduction-band bottom.", "At a charge of −3, its 6 nearest F (at first 2.17 Å away) move about 0.15 Å outwards. At a charge of −2, with one unpaired electron and 91% of the atoms' spin on six F, its 6 nearest F (at first 2.17 Å away) move about 0.1 Å outwards. At a charge of −1, with two unpaired electrons and 89% of the atoms' spin on six F, its 6 nearest F (at first 2.17 Å away) move about 0.05 Å outwards. At a charge of 0, with one unpaired electron and 90% of the atoms' spin on four F, its 6 nearest F (at first 2.17 Å away) move by up to 0.1 Å outwards and 0.8 Å inwards, and two F have formed a bond of 1.40 Å. At a charge of +2, with three unpaired electrons and 78% of the atoms' spin on four F, one F atom nearby moves 1.7 Å, and then has 1 F at 1.40 Å.", "Formation energy, not settled: 3.46 eV with the Fermi level in mid-gap (4.06 eV at the valence-band top and −10.88 eV at the conduction-band bottom), under the conditions of growth that favour the defect most, with a chemical potential, counted from the element at 0 K, of −14.67 eV for Y, in equilibrium with F₂ gas at 1000 K and 1 bar and solid YF₃ from the Materials Project. Under the conditions that favour it least, it costs 12.21 eV more. Where the energy is below zero, the defect would form until it had moved the Fermi level. These energies put the crystal 43 meV per atom above its competing phases of other formulas, so it is taken as level with them, which narrows the chemical potentials' range or fixes them.", "At a charge of −2 the defect can capture an electron from the conduction-band bottom, which frees 5.00 eV. Its luminescence isn't settled, since its levels aren't, so these numbers are only for information. The atoms then move, by 1.4 amu^½ Å in mass-weighted distance, and give 0.90 eV to phonons, so the emission peaks at 4.10 eV. Of that relaxation, 0.67 eV is the correction for the cell's size, mostly for the ions' polarisation beyond it. The motion and its forces are only those within the cell. By the forces that set off that motion, the phonons' mean energy is 85 meV, and so the Huang–Rhys factor is 11. That makes the band 0.65 eV wide at half its height in the cold, and 0.68 eV at 300 K. The two states' parabolas cross 4.7 eV up, which is the classical barrier to capture without light. Any error in HSE06's gap passes into these energies.", "At a charge of +2 and +1 at least one starting structure didn't settle, or rearranged the whole cell, and is left out. At a charge of −1 or above, the vacancy's holes can bond the anions around it in many ways. So further starting structures brought those anions together, or moved one towards the empty site. The most promising new structures, if any, were also relaxed in r²SCAN, and count where it finds them clearly lower. A still lower one isn't ruled out. Not every starting structure settled in the search for a distortion that traps a hole at a charge of −3, so a lower state at a charge of −2 may have been missed.", "These further numbers aren't settled. At a charge of −2 the search for a trapped hole found one that is bound by 6.11 eV, but without the hole that structure relaxes in PBEsol to 0.13 eV below the counted one at −3. The distortion that traps the hole costs 2.16 eV, so that its light would peak at 1.30 eV."], "on_the_method": {"known_error": "This sort of defect wasn't checked systematically, but donors' levels deeper than 0.1 eV were 0.4 eV from measured ones on average, and anion vacancies' 0.6 eV; formation energies were 0.5 eV off for Schottky and Frenkel pairs, nearly all in halides, and a like calculation of neutral oxygen vacancies was 0.8 eV off."}}, "run_times": {"this_property": ["Our DFT code, r²SCAN single point (8 atoms, 4×4×4 k-mesh): 6 s on 4 vCPUs (Intel Xeon).", "Our DFT code, HSE06 single point (8 atoms, 4×4×4 k-mesh): 13 s on 16 vCPUs (Intel Xeon).", "Our DFT code, r²SCAN single point with band energies (8 atoms, 5×5×5 k-mesh, bands at 4 k-points): 6 s on 4 vCPUs (Intel Xeon).", "Our DFT code, r²SCAN DFPT Γ-point phonons, permittivity and Born charges with their ground state (8 atoms, 4×4×4 k-mesh, further k-points of its own for the field's response): 30 s on 4 vCPUs (Intel Xeon).", "pydefect, finite-size charge corrections, 53 runs: 1 to 3 s each on 4 vCPUs, summing to 1.8 min.", "Its runs, timed or not, include those on the perfect crystal, and any on an element, but not those behind its hull of competing phases."]}}